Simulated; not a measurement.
{"formula": "Na4AuSn", "space_group": "Fmmm", "property": "plasma frequency and Fermi velocity", "method": {"name": "r²SCAN", "program": "The DFT code and BoltzTraP2 26.3.1", "known_error": "In our tests on 28 metals, its plasma frequencies missed the measured ones by 13% in the median and were mostly too high, most of all in the magnets Fe and FeSn, at 1.7 and 2.6 times the measured."}, "notes": ["BoltzTraP2 interpolated the bands from 957 irreducible k-points. The sums over the Fermi surface are at 300 K, without spin–orbit coupling. The plasma frequency is Drude's, unscreened. All electrons are taken to have one mean free path λ, which isn't calculated. Correlations that make electrons heavier are left out."], "values": {"plasma_frequency_eV": 3.31, "rms_fermi_velocity_1e5_m_per_s": 5.31, "resistivity_times_mean_free_path_1e-16_ohm_m2": 26.2, "lowest_plasma_frequency_eV": 2.4, "highest_plasma_frequency_eV": 4.39, "resistivity_times_mean_free_path_along_best_axis_1e-16_ohm_m2": 16.3, "resistivity_times_mean_free_path_along_worst_axis_1e-16_ohm_m2": 42.0}, "structure": {"cell": {"a": 5.434, "b": 9.705, "c": 23.102}, "sites": [["Na", "8h", 0, 0.1641, 0], ["Na", "8i", 0, 0, 0.2956], ["Na", "16m", 0, 0.1679, 0.1356], ["Au", "8f", 0.25, 0.25, 0.25], ["Sn", "8i", 0, 0, 0.435]], "relaxed_in": "r²SCAN", "starting_structure": "a calculated one from the Alexandria database"}, "ground_state": {"method": "r²SCAN", "program": "dft", "energy_above_hull_meV_per_atom": 17, "magnetic_order": "none"}, "notes_on_the_results": {"notes": ["The plasma frequency is 4.39 eV along a, 2.79 along b and 2.40 along c, with a root mean square of 3.31. On their own k-mesh, these sums have 0.38 states per eV and atom at the Fermi level.", "The resistivity times λ is 16.3 × 10⁻¹⁶ Ω m² along a, 34.1 along b and 42.0 along c, with a harmonic mean of 26.2."]}, "run_times": {"this_property": ["r²SCAN single point with band energies, 7 runs (12 atoms, 160 k-points): from 8 s (bands at 58 k-points) to 38 s (bands at 957 k-points) on 16 vCPUs (Intel Xeon), summing to 2.9 min.", "BoltzTraP2, band interpolation and Boltzmann transport, 4 runs (12 atoms, 5 bands): from 4 s (147 irreducible k-points) to 11 s (342 irreducible k-points) on 4 vCPUs (AMD EPYC), summing to 29 s.", "Together these used 48 vCPU-minutes."]}}